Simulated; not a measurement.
{"formula": "HfGa3", "space_group": "I4/mmm", "property": "surface energy and work function", "of": {"face": "(1 1 2)", "termination": "HfGa3, with HfGa3 at 2.33 Å beneath it as cut"}, "method": {"name": "r²SCAN on a slab", "program": "dft", "known_error": "In our r²SCAN tests, work functions were 0.2 eV too low on average and up to 0.7 (37 faces of 16 crystals), and five elements' mean surface energies within 21% of measurement; compounds' are untested."}, "notes": ["The surface stress is rough: in our test on one face of a metal, it went from 0.8 to 1.9 N/m with the mesh and the thickness.", "The cut breaks 20.9 Ga–Ga (2.73 to 2.97 Å) and 20.9 Hf–Ga (2.73 to 2.97 Å) bonds per nm², for the two new faces together.", "The slab is bare and stoichiometric. A learned potential (PET-OMat) chose its cut and starting positions, from which r²SCAN relaxed it. A reconstruction may have been missed, and no other thickness was tried.", "The values leave out spin–orbit coupling."], "values": {"surface_energy_J_per_m2": 1.37, "work_function_eV": 3.98, "tensile_surface_stress_averaged_over_directions_N_per_m": 1.4, "outer_atoms_move_out_from_slab_middle_A": {"Ga": {"least": 0.02, "greatest": 0.19}, "Hf": -0.14}}, "structure": {"cell": {"a": 3.858, "c": 9.023}, "sites": [["Hf", "2a", 0, 0, 0], ["Ga", "2b", 0, 0, 0.5], ["Ga", "4d", 0, 0.5, 0.25]], "relaxed_in": "r²SCAN", "starting_structure": "a measured one from the Crystallography Open Database", "slab": {"atoms": 28, "thickness_A": 16.3, "surface_cell": {"a": 5.27, "b": 5.46, "gamma": 90.0}}}, "ground_state": {"method": "r²SCAN", "program": "dft", "energy_above_hull_meV_per_atom": 0, "magnetic_order": "none"}, "run_times": {"this_property": ["The learned potential PET-OMat, first guess at the structure, which DFT may not use (4 atoms): 7 s on 4 vCPUs (Intel Xeon).", "The learned potential PET-OMat, screening and relaxations of candidate slabs, 3 runs (at most 112 atoms): from 25 s (1 face) to 2.1 min (12 faces) on 16 vCPUs (AMD EPYC), summing to 3.0 min.", "r²SCAN relaxation in a fixed cell, 4 runs (cell with vacuum): from 88 s (12 atoms, 100 k-points, 5 steps) to 5.2 min (32 atoms, 35 k-points, 6 steps) on 16 vCPUs (AMD EPYC), summing to 14 min.", "r²SCAN single point, 4 runs: from 48 s (16 atoms, 196 k-points, cell with vacuum) to 1.7 min (28 atoms, 110 k-points, cell with vacuum) on 16 vCPUs (AMD EPYC), summing to 4.7 min.", "r²SCAN single point, 4 runs: from 72 s (4 atoms, 2,940 k-points) to 2.0 min (4 atoms, 3,080 k-points) on 4 vCPUs (AMD EPYC), summing to 6.2 min.", "Together these used 6.1 vCPU-hours.", "These runs were for 4 cuts of its faces together."]}}